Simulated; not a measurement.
{"material": "amorphous Ta₈₈Si₁₂ oxide", "family": "optical oxide films and glasses", "design": {"base": "Ta", "second": "Si", "second_percent": 12, "third": null, "third_percent": 0, "fourth": null, "fourth_percent": 0}, "nominal_atomic_percent": {"O": 70.93, "Si": 3.49, "Ta": 25.58}, "method": "One cell of this glass, which learned potentials quenched from the melt and DFT then relaxed. One cell's values scatter about the glass's. Springs kept the hot anions from pairing. So fast a quench leaves more disorder than a real glass has, and the composition may really crystallise or unmix. VASP then calculated the cells in r²SCAN+rVV10 at one k-point, without spin. A cell counts as relaxed if no force is over 0.15 eV/Å. A learned potential proposes how the ions follow a strain or a field, and directions in which it slides are pinned. That can leave one cell's modulus a fifth too high. The moduli are Voigt's averages, an upper bound. Neighbours are counted within 1.32 times the cation's usual distance to its three nearest anions, and their means are over the cations. The mean bond length averages each kind of bond's median. The formation energy is from the elements' crystals and molecules, whose runs had their own cutoff and k-meshes, with no correction. The electrons' responses are plain r²SCAN's. The spectrum is of independent electrons on a finer mesh, with the empty bands raised by HSE06's shift. Tauc's line is fitted where α is 30,000 to 200,000 per cm, and no gap is given where it ends well below the cells' lowest transitions. The index is at 633 nm, from ε∞ in a finite field, with that spectrum's dispersion.", "check_against_measurements": {"summary": "Against measurements on dense films and bulk glasses of oxides and oxynitrides, this method's mean error, and its root-mean-square error in a change, were: density 1% low and 5% (45 cases); Young's modulus 18% low and 21% (29 cases); index 1% high and 3% (34 cases); dielectric constant κ 3% low and 37% (76 cases); Tauc gap 13% low and 23% (31 cases, and 1 with no value). Over amorphous materials of all sorts, they were 1% high and 2% for 50 bond lengths, and 1% high and 13% for 53 coordination numbers. No formation energy or thermal conductivity was compared.", "properties": {"density": {"bar": "met", "least_change_taken_as_resolved": "12%"}, "Young's modulus": {"bar": "missed, with an error in a change of 21% (23% among films), against a bar of 11% and 64% for predicting no change", "least_change_taken_as_resolved": "26%"}, "refractive index": {"bar": "missed, with an error in a change of 4.1% among films, against a bar of 3.5% and 19% for predicting no change", "least_change_taken_as_resolved": "7%"}, "dielectric constant κ": {"bar": "missed, with an error in a change of 37% (45% among films), against a bar of 15% and 90% for predicting no change", "least_change_taken_as_resolved": "57%"}, "Tauc gap": {"bar": "missed, with an error in a change of 23%, against a bar of 9% and 39% for predicting no change", "least_change_taken_as_resolved": "26%"}, "mean bond length": {"bar": "missed, with an error in a change of 2.7% among films, against a bar of 2% and 22% for predicting no change", "least_change_taken_as_resolved": "4%"}, "mean coordination number": {"bar": "missed, with an error in a change of 13% (15% among films), against a bar of 10% and 69% for predicting no change", "least_change_taken_as_resolved": "17%"}}}, "atoms_in_the_cell": {"O": 73, "Si": 4, "Ta": 26}, "density_g_per_cm3": 6.794, "youngs_modulus_gpa": 78.708, "mean_coordination": 5.233, "mean_bond_length_angstrom": 1.905, "formation_energy_ev_per_atom": -3.013, "static_dielectric_constant": 16.709, "refractive_index": 2.027, "tauc_gap_ev": 4.703, "bulk_modulus_gpa": 63.83, "shear_modulus_gpa": 30.401, "electronic_dielectric_constant": 3.949, "hse06_gap_between_levels_at_gamma_ev": 4.772, "failures": [], "structure_from_the_learned_potential": {"cubic_cell_side_angstrom": 11.388, "positions_angstrom": {"O": [[7.957, 6.744, 6.219], [8.738, 9.02, 11.004], [8.919, 4.991, 4.382], [11.061, 5.285, 6.139], [8.704, 8.009, 2.188], [8.431, 3.636, 2.1], [6.457, 9.179, 7.02], [5.689, 2.374, 3.663], [10.508, 7.745, 6.624], [10.392, 10.042, 7.789], [9.542, 3.496, 10.742], [1.111, 8.758, 3.083], [4.044, 3.971, 9.083], [2.159, 5.262, 7.538], [4.648, 4.76, 3.223], [1.926, 3.673, 5.137], [11.348, 10.11, 10.381], [0.034, 3.894, 8.821], [1.698, 2.805, 10.617], [6.767, 3.363, 10.282], [3.402, 7.0, 2.363], [0.648, 5.701, 1.052], [8.861, 0.651, 0.711], [1.922, 0.378, 6.104], [11.035, 7.493, 9.638], [11.135, 8.029, 0.87], [5.971, 4.364, 1.202], [5.808, 7.666, 1.066], [1.973, 7.638, 6.087], [8.027, 0.16, 7.007], [10.212, 7.505, 4.056], [6.77, 9.239, 4.114], [9.653, 1.451, 2.98], [0.678, 0.831, 4.023], [9.045, 9.664, 5.51], [3.505, 7.83, 8.532], [0.177, 9.966, 5.412], [10.716, 0.869, 6.418], [4.35, 6.27, 11.106], [0.797, 3.198, 1.965], [3.801, 8.679, 4.688], [10.912, 3.283, 4.288], [5.244, 7.081, 6.448], [6.394, 0.149, 10.515], [8.538, 8.078, 8.503], [9.153, 2.478, 8.295], [5.977, 7.877, 9.391], [6.275, 0.309, 5.175], [8.901, 10.96, 9.492], [3.721, 10.143, 7.134], [6.966, 10.052, 1.417], [1.797, 0.052, 8.862], [3.042, 2.329, 3.005], [4.362, 1.607, 6.348], [6.12, 6.728, 3.319], [8.105, 5.831, 0.103], [2.595, 0.213, 0.01], [3.395, 4.335, 1.172], [10.147, 10.38, 2.368], [10.905, 1.411, 9.555], [5.794, 4.239, 5.57], [2.348, 8.053, 10.992], [6.42, 2.641, 7.493], [7.964, 2.448, 5.119], [0.05, 0.773, 0.894], [4.844, 1.647, 0.859], [3.428, 5.988, 5.028], [4.472, 9.772, 10.848], [1.167, 6.207, 4.029], [4.245, 0.983, 9.186], [1.751, 5.378, 10.299], [2.228, 2.388, 7.817], [6.612, 5.516, 8.307]], "Si": [[10.27, 2.952, 9.417], [10.122, 0.529, 1.771], [0.477, 0.165, 5.499], [10.406, 9.286, 6.318]], "Ta": [[2.419, 7.636, 3.828], [2.014, 3.881, 8.836], [6.965, 8.43, 2.412], [10.624, 8.589, 2.529], [7.234, 10.197, 5.701], [6.938, 7.387, 7.803], [4.913, 6.006, 1.547], [0.864, 7.008, 11.011], [9.508, 0.645, 7.917], [9.651, 6.375, 5.432], [5.255, 5.798, 4.821], [1.516, 5.408, 5.758], [4.276, 7.977, 10.246], [7.923, 4.126, 0.322], [4.655, 2.957, 2.261], [9.092, 3.126, 3.807], [3.644, 8.343, 6.634], [4.433, 0.314, 10.883], [7.864, 10.743, 11.24], [6.032, 2.171, 5.604], [1.661, 4.155, 0.584], [3.126, 0.626, 7.522], [0.892, 0.327, 10.521], [5.876, 3.864, 8.761], [9.888, 9.03, 9.52], [1.228, 2.605, 3.708]]}}, "structure_relaxed_by_dft": {"cubic_cell_side_angstrom": 11.352, "positions_angstrom": {"O": [[7.924, 6.726, 6.193], [8.719, 9.016, 10.96], [8.862, 4.968, 4.376], [11.019, 5.234, 6.137], [8.649, 8.008, 2.14], [8.455, 3.626, 2.1], [6.333, 9.129, 6.982], [5.742, 2.367, 3.658], [10.5, 7.714, 6.593], [10.378, 10.042, 7.757], [9.501, 3.548, 10.694], [1.101, 8.738, 3.071], [4.039, 3.928, 9.07], [2.177, 5.28, 7.532], [4.638, 4.722, 3.247], [1.944, 3.645, 5.146], [11.314, 10.116, 10.36], [0.04, 3.926, 8.792], [1.672, 2.759, 10.578], [6.751, 3.327, 10.294], [3.349, 6.911, 2.362], [0.624, 5.658, 1.023], [8.809, 0.706, 0.692], [1.899, 0.466, 6.012], [11.047, 7.487, 9.575], [11.117, 7.991, 0.845], [5.962, 4.3, 1.244], [5.638, 7.705, 1.032], [1.972, 7.624, 6.081], [7.963, 0.145, 6.989], [10.166, 7.447, 4.004], [6.754, 9.202, 4.065], [9.579, 1.413, 3.006], [0.63, 0.785, 3.928], [8.997, 9.616, 5.502], [3.598, 7.823, 8.554], [0.181, 9.922, 5.379], [10.646, 0.865, 6.34], [4.393, 6.146, 11.049], [0.81, 3.186, 2.002], [3.844, 8.605, 4.683], [10.894, 3.247, 4.31], [5.235, 7.0, 6.471], [6.383, 0.196, 10.401], [8.525, 8.1, 8.43], [9.117, 2.52, 8.227], [6.042, 7.857, 9.43], [6.228, 0.291, 5.126], [8.879, 10.94, 9.439], [3.636, 10.125, 7.094], [6.908, 10.054, 1.366], [1.743, 0.104, 8.804], [3.065, 2.29, 3.03], [4.353, 1.612, 6.33], [6.092, 6.694, 3.249], [7.987, 5.864, 0.154], [2.592, 0.217, 11.347], [3.392, 4.297, 1.198], [10.108, 10.348, 2.304], [10.835, 1.439, 9.515], [5.768, 4.21, 5.588], [2.41, 7.996, 11.001], [6.421, 2.598, 7.505], [7.972, 2.423, 5.174], [0.032, 0.833, 0.893], [4.853, 1.615, 0.872], [3.422, 5.96, 5.034], [4.493, 9.751, 10.851], [1.145, 6.196, 4.044], [4.207, 0.965, 9.134], [1.81, 5.35, 10.286], [2.209, 2.413, 7.755], [6.62, 5.491, 8.305]], "Si": [[10.221, 2.986, 9.367], [10.063, 0.548, 1.758], [0.457, 0.163, 5.431], [10.371, 9.26, 6.297]], "Ta": [[2.411, 7.624, 3.84], [2.023, 3.886, 8.811], [6.901, 8.426, 2.355], [10.575, 8.554, 2.497], [7.176, 10.154, 5.686], [6.91, 7.358, 7.788], [4.874, 5.953, 1.563], [0.895, 6.98, 10.958], [9.467, 0.672, 7.863], [9.624, 6.347, 5.421], [5.257, 5.777, 4.813], [1.513, 5.379, 5.755], [4.353, 7.924, 10.309], [7.89, 4.14, 0.354], [4.68, 2.922, 2.268], [9.079, 3.106, 3.832], [3.647, 8.303, 6.654], [4.44, 0.308, 10.841], [7.836, 10.748, 11.167], [6.04, 2.161, 5.618], [1.652, 4.115, 0.593], [3.089, 0.647, 7.479], [0.886, 0.385, 10.494], [5.876, 3.838, 8.765], [9.882, 9.022, 9.483], [1.258, 2.557, 3.724]]}}, "run_times": ["melt and quench on the learned potential PET-MAD-S 1.6, 3 runs (100 atoms): 4,510 to 5,282 s each on 4 vCPUs (AMD EPYC, Intel Xeon).", "r²SCAN+rVV10 relaxation in VASP, 6 runs (100 to 103 atoms): 357 to 2,614 s each on 16 vCPUs (AMD EPYC, Intel Xeon).", "r²SCAN response to a field in VASP, 4 runs (100 to 103 atoms): 1,114 to 2,013 s each on 16 vCPUs (AMD EPYC, Intel Xeon).", "r²SCAN response to a field in VASP (again, by damped steps, as the Born charges had missed their sum rule), 2 runs (100 atoms): 4,191 to 5,110 s each on 16 vCPUs (AMD EPYC).", "r²SCAN+rVV10 force constants in VASP, 4 runs (100 to 103 atoms): 669 to 755 s each on 16 vCPUs (AMD EPYC).", "r²SCAN+rVV10 elastic constants in VASP, 6 runs (100 to 103 atoms): 776 to 1,667 s each on 16 vCPUs (AMD EPYC, Intel Xeon).", "HSE06 levels in VASP, 4 runs (100 to 103 atoms): 207 to 348 s each on 16 vCPUs (AMD EPYC, Intel Xeon).", "r²SCAN optical spectrum in VASP, 4 runs (100 to 103 atoms): 574 to 977 s each on 16 vCPUs (AMD EPYC, Intel Xeon).", "melt and quench on the learned potential PET-MAD-S 1.6 (with VASP's single points, to correct its pressure), 3 runs (103 atoms): 5,629 to 8,581 s each on 4 vCPUs (AMD EPYC)."]}